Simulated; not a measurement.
{"formula": "LiBr", "space_group": "Fm-3m", "property": "the cohesive energy", "method": {"name": "diffusion Monte Carlo on cohesion, starting from the crystal as relaxed in r²SCAN", "program": "QMCPACK 4.4.0; Quantum ESPRESSO 7.5", "as_run": ["QMCPACK calculated the energy by diffusion Monte Carlo, with the nodes of LDA's orbitals, for the structure that r²SCAN relaxed, and moved no atom."], "by_quantity": ["cohesive energy: diffusion Monte Carlo"], "in_general": "Fixed-node diffusion Monte Carlo on LDA's orbitals with ccECP pseudopotentials, extrapolated from two supercells and two time steps, without vibrations or spin–orbit coupling. In our tests this set-up missed twelve simple crystals' measurements without zero-point energy (Goldzak et al., 2022) by 0.05 eV per atom on average and 0.12 at most. r²SCAN's average was 0.06. This set-up missed some compounds of Ti or later groups' metals by up to 0.8. Quantum ESPRESSO gives the crystal's orbitals and size corrections, and QMCPACK its energy. The free atoms are QMCPACK's on PySCF's orbitals, or PySCF's alone for H, Li, Be, Na and Mg. Our own scripts extrapolate the energies.", "caveats": ["Spin–orbit coupling, which is left out, lowers the free atoms by about 0.08 eV per atom, by measured or calculated levels, so the cohesive energy of LiBr is too high by up to about that much, here and in a functional alike.", "The error is that of the walks' statistics and of the extrapolation from two supercells to an endless crystal, with an allowance for the fixed nodes and the pseudopotentials. That allowance, 0.06 eV per atom, mostly cancels between two forms of one formula. But a run scatters by about 0.02, or about its statistical error where that is larger, and such scatter doesn't cancel."]}, "notes": ["QMCPACK calculated the energy by diffusion Monte Carlo, with the nodes of LDA's orbitals, for the structure that r²SCAN relaxed, and moved no atom.", "The error is that of the walks' statistics and of the extrapolation from two supercells to an endless crystal, with an allowance for the fixed nodes and the pseudopotentials. That allowance, 0.06 eV per atom, mostly cancels between two forms of one formula. But a run scatters by about 0.02, or about its statistical error where that is larger, and such scatter doesn't cancel. The statistical error is a chosen aim, which longer walks would lower."], "values": {"cohesive_energy_by_diffusion_Monte_Carlo_in_eV_per_atom": 3.29, "correction_by_diffusion_Monte_Carlo_to_the_cohesive_energy_in_eV_per_atom": 0.1}, "structure": {"cell": {"a": 5.481}, "sites": [["Li", "4a", 0, 0, 0], ["Br", "4b", 0.5, 0.5, 0.5]], "relaxed_in": "r²SCAN", "starting_structure": "a measured one from the Crystallography Open Database"}, "notes_on_the_results": {"notes": ["Cohesive energy by diffusion Monte Carlo: 3.29 ± 0.07 eV per atom, from free atoms with the same pseudopotentials, without zero-point motion.", "r²SCAN itself gives 3.19 eV per atom, so the correction by diffusion Monte Carlo is 0.10 ± 0.07.", "The walks were in supercells of 16 and 60 atoms at a time step of 0.025 Ha⁻¹, and in the smaller at 0.05 too. Their cohesive energies were first corrected in LDA, by +0.003 and −0.007 eV per atom for their k-points, and by −0.316 and −0.084 for their size, after Kwee, Zhang and Krakauer (2008). The extrapolation to an endless crystal then changes the larger's by +0.011, and that to no time step by −0.013. The walks' statistics alone give an error of 0.013. Spin–orbit coupling, which is left out, lowers the free atoms by about 0.08 eV per atom, by measured or calculated levels, so the cohesive energy of LiBr is too high by up to about that much, here and in a functional alike."], "on_the_method": {"uncertainty_of_the_calculation": {"cohesive energy": "0.07 eV per atom"}}}, "run_times": {"this_calculation": ["Quantum ESPRESSO, LDA ground states without and with the KZK finite-size correction (2 atoms, 288 k-points, 140 Ry cutoff): 14 s on 16 vCPUs (AMD EPYC)."]}}